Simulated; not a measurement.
{"formula": "K2MnCrCl6", "space_group": "I4/m", "property": "effective masses", "method": {"name": "r²SCAN+U+rVV10 without spin–orbit coupling or phonons, as the bare bands' conductivity masses, averaged over each edge's carriers at 300 K", "program": "The DFT code and BoltzTraP2 26.3.1"}, "notes": ["A carrier's mass is the harmonic mean over directions.", "The distance to the next band is the least at one k-point, among the states within 0.1 eV of the edge.", "The moments are held in their order, which a real crystal may have lost at 300 K. Another order, even of nearly the same energy, can halve or double a heavy mass.", "These masses can depend strongly on the U, and with the same U two codes differed by a quarter in one of our tests. Real carriers in such a crystal may hop as small polarons, which are left out.", "The remaining notes are on the crystal's structure and ground state.", "In our tests on five chlorides and bromides, the gap in r²SCAN with a U was up to 1.5 eV too narrow.", "r²SCAN+U+rVV10 can choose the wrong magnetic order, or give one to a crystal that really has none."], "caution": "Some of these results are doubtful; see the notes after them.", "values": {"electron_mass_mₑ": 3.6, "electron_masses_by_direction_mₑ": {"in the ab plane": 2.6, "along c": 15}, "electron_density_of_states_mass_mₑ": 3.4, "effective_density_of_conduction_states_at_300_K_per_cm3": 1.5e+20, "distance_to_the_next_conduction_band_of_its_spin_eV": 1.66, "hole_mass_mₑ": 2.8, "hole_masses_by_direction_mₑ": {"in the ab plane": 11, "along c": 1.1}, "hole_density_of_states_mass_mₑ": 3.5, "effective_density_of_valence_states_at_300_K_per_cm3": 1.7e+20, "distance_to_the_next_valence_band_of_its_spin_eV": 0.85}, "structure": {"cell": {"a": 6.779, "c": 10.567}, "sites": [["K", "4d", 0, 0.5, 0.25], ["Mn", "2a", 0, 0, 0], ["Cr", "2b", 0, 0, 0.5], ["Cl", "4e", 0, 0, 0.2355], ["Cl", "8h", 0.1956, 0.3198, 0]], "relaxed_in": "r²SCAN+U+rVV10 (U = 1.7 eV on Mn and 1 eV on Cr)", "starting_structure": "a calculated one from the Alexandria database"}, "ground_state": {"method": "r²SCAN+U+rVV10", "program": "dft", "energy_above_hull_meV_per_atom": 19, "magnetic_order": "antiferromagnetic"}, "notes_on_the_results": {"notes": ["The gap of these bands, 1.53 eV, is well under HSE06's, 3.10, but HSE06 can overstate the gaps of such compounds, so either may be the nearer.", "The magnetic cell is twice as large as the crystal's primitive cell. That folds the bands, so the next band can be the same one, brought from another wavevector."], "on_the_method": {"known_error": "We have no test on magnets or on bands as narrow as its electrons', whose masses depend strongly on the functional and the U, and whose real carriers often hop as small polarons."}}, "run_times": {"this_property": ["r²SCAN+U+rVV10 single point with band energies, 5 runs (20 atoms, 100 k-points, spin-polarised): from 9 s (bands at 22 k-points) to 3.1 min (bands at 320 k-points) on 16 vCPUs, summing to 6.9 min.", "BoltzTraP2, band interpolation and Boltzmann transport (20 atoms, 4 bands, 377 irreducible k-points): 2 s on 4 vCPUs (AMD EPYC).", "Together these used 1.8 vCPU-hours."]}}